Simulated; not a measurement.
{"property": "XPS core-level shifts at a defect", "host": "rutile SnO₂", "formula": "SnO2", "space_group": "P4_2/mnm", "defect": "Re on a site of Sn", "symbol": "Re_Sn(+3)", "charge": 3, "series": ["Core-level shifts of the host's atoms around a guest on a site of Sn in rutile SnO₂"], "method": "Every value is calculated by DFT, and not measured, in the plane-wave PAW program VASP 6.6.1. The cell has 120 sites, on a lattice from r²SCAN in our DFT code, with one mean-value k-point, a cutoff of 410 eV and the PAW files O, Re_pv and Sn_d. The start is the lowest state of this charge in an earlier search of many sites, shapes and spins, in r²SCAN and HSE06. Its relaxation is in the meta-GGA r²SCAN, as a closed shell. That state's bonds, charges and core levels are used to choose at most three atoms, within 5.5 Å of the defect. On that structure, r²SCAN, the screened hybrid HSE06 and the GGA PBEsol give each one's binding energy as the difference of two total energies (ΔSCF), without and with a whole core hole. Its electron leaves the cell, the valence electrons relax, and the atoms and the other core electrons are held. The hole has no spin, and there is no spin–orbit coupling. Such an energy holds a constant of the PAW file, so only its shift is given, from a reference in the same supercell. Our own code aligns each cell with the perfect one by its far atoms' core levels, and takes out the potential of a charged defect's images, as Kumagai and Oba's point charges (Phys. Rev. B 89, 195205) in the crystal's calculated static permittivity. Bader charges are from critic2, with the smooth valence density summed in the whole density's basins, so they can differ from all-electron ones. The warm-ups start from neutral atoms' density, which in a charged cell draws a harmless warning from VASP's mixer (BRMIX).", "definitions": "A positive shift is to a higher binding energy. It's that between two peaks of one sample, with one Fermi level, in the limit of few defects. A defect that moves the Fermi level also moves all the peaks together, which isn't counted. A charged defect's own potential is counted, with no screening by free carriers or by a nearby defect of the other sign. The initial-state part is from the Kohn–Sham core level in the ground state, and the screening part is the rest, which is negative where the electrons screen the hole better than at the reference. The final state is the one that an SCF with a closed shell reached, and there are no satellites, widths or intensities. Few atoms lie beside a dilute defect, so a shift doesn't show that its peak could be seen. A small v is a vacancy.", "lab_check": "This method missed its lab check, whose mark was a mean miss of 25%. On 36 shifts of a host's atom with one or two known bonds changed, r²SCAN's mean miss was 0.63 eV, or 56% of the measured shifts' mean size (59% in HSE06 and 52% in PBEsol). Of the 34 that were measured at 0.3 eV or more, it gave 33 the right sign and 1 almost no shift, but it gave the smaller shift of Si–H in silicon the wrong sign. All are lines of O, C, Si, Ge or As, so no metal's line was checked, and none was measured at a lone defect in a bulk crystal. They are of the same bond at a surface, at an interface or in a film, where its strain, screening and charge differ. Our shift was too large in 13 of the 14 where our defect was charged (mostly O–H), and too small in 15 of the 22 where it was neutral. On 6 shifts between two forms of a guest, mostly in heavily doped or implanted samples, r²SCAN's mean miss was 2.55 eV (89%), with every sign right. Most of that miss is from two shifts in SiO₂ between forms of opposite charge, which it made about 2.5 times too large.", "known_error": "In our tests in r²SCAN, a cell about twice as large moved 35 shifts at 16 charged defects by a mean 0.02 eV (1.5% of their mean size) and at most 0.08, and 12 shifts at 6 neutral ones by a mean 0.04 eV (6%) and at most 0.15, at a deep defect in silicon. A cutoff of 600 eV with harder PAW files for the light elements moved 20 shifts by a mean 0.01 eV (0.7%). Like atoms' core levels in the perfect cells differ by up to 0.04 eV, and mostly by under 0.01, so a shift of under 0.1 eV means little. Searching 47 defects again, with three times the random moves, found a state that was over 0.1 eV lower at 5 of their 154 stable charges (3%), all in oxides.", "notes": ["Re's own line isn't given, as this defect is the reference for Re's other forms in this crystal."], "lines": [{"line": "O 1s", "atom": "O2", "which": "the O whose bonds the defect changes most, or one of several such, which is on or near a site of its own, 1.9 Å from the nearest part of the defect", "neighbours_in_r²SCAN": "1 Re at 1.88 Å and 2 Sn at 2.23 Å", "Bader_charge_in_r²SCAN_e": -1.08, "against": "the line of O in the perfect crystal", "note": "With the hole the lowest empty level lies only 0.05 eV in r²SCAN and 0.02 eV in PBEsol above the highest filled one, at this k-point, and the far atoms feel only part of the charge that they do of a hole in the perfect crystal (65% in PBEsol). So some charge may have fallen towards that hole, or another final state may lie close by, and this shift is less sure.", "shift_eV": {"r²SCAN": 1.63, "HSE06": 1.75, "PBEsol": 1.52}, "agreement_between_methods": "The three methods agree on the sign. They span 0.23 eV, or 14% of their mean size.", "parts_in_r²SCAN_eV": {"initial_state": 2.4, "screening": -0.77}, "alignment_and_images_included_in_r²SCAN_eV": 0.8, "reference_sites_in_r²SCAN": [{"neighbours": "3 Sn at 2.06 to 2.07 Å", "Bader_charge_e": -1.29}]}, {"line": "Sn 3d", "atom": "Sn8", "which": "of the Sn at and around the defect, the one with the largest initial-state shift, which is on or near a site of its own, 3.2 Å from the nearest part of the defect", "neighbours_in_r²SCAN": "6 O at 2.02 to 2.23 Å", "Bader_charge_in_r²SCAN_e": 2.56, "against": "the line of Sn in the perfect crystal", "note": "With the hole the lowest empty level lies only 0.19 eV in r²SCAN and 0.04 eV in PBEsol above the highest filled one, at this k-point. So some charge may have fallen towards that hole, or another final state may lie close by, and this shift is less sure.", "shift_eV": {"r²SCAN": 1.39, "HSE06": 1.44, "PBEsol": 1.3}, "agreement_between_methods": "The three methods agree on the sign. They span 0.14 eV, or 10% of their mean size.", "parts_in_r²SCAN_eV": {"initial_state": 1.52, "screening": -0.13}, "alignment_and_images_included_in_r²SCAN_eV": 0.75, "reference_sites_in_r²SCAN": [{"neighbours": "6 O at 2.06 to 2.07 Å", "Bader_charge_e": 2.58}]}], "structure_in_r²SCAN": {"shape": "One Re lies on a 6-fold site of Sn, with 6 O at 1.88 to 1.92 Å.", "largest_force_eV_per_Å": 0.03, "triplet_above_the_closed_shell_at_this_structure_and_k_point_eV": 1.02, "nearest_and_most_shifted_atoms": {"columns": "atom, x, y and z (Å from the defect's middle), Bader charge (e), and initial-state shift (eV; O 1s and Sn 3d) from its own site in the perfect crystal, or for one of the defect's own atoms from its reference", "rows": ["Re1 0.000 0.000 0.000 +2.99 –", "O2 -0.884 -0.893 -1.402 -1.08 +2.40", "O3 -0.885 -0.892 1.406 -1.08 +2.39", "O4 0.887 0.893 -1.405 -1.08 +2.38", "O5 0.887 0.894 1.405 -1.08 +2.38", "O6 -1.367 1.352 0.001 -1.12 +2.05", "O7 1.370 -1.351 0.001 -1.12 +2.05", "Sn8 0.003 0.003 -3.245 +2.56 +1.52", "Sn9 0.001 0.001 3.246 +2.56 +1.51", "O10 -1.473 -3.320 0.001 -1.26 +0.94", "O11 1.473 3.321 0.001 -1.26 +0.94", "O12 -3.319 -1.480 0.001 -1.26 +0.96", "O13 3.321 1.483 0.001 -1.26 +0.95", "O14 1.435 -1.411 -3.148 -1.25 +1.24", "O15 -1.434 1.413 -3.149 -1.25 +1.23", "O16 1.436 -1.411 3.150 -1.25 +1.23"]}, "primitive_cell_Å": ["0.0000 0.0000 3.2007", "4.7596 0.0000 0.0000", "0.0000 4.7596 0.0000"], "supercell_matrix": [[-2, 2, -1], [2, -1, -2], [-2, -2, 1]], "nearest_image_Å": 12.4}, "run_times": ["r²SCAN relaxation in VASP, with core levels and a triplet's single point (120 atoms): 795 s on 16 vCPUs (AMD EPYC).", "r²SCAN relaxation of the perfect cell in VASP, with core levels (120 atoms): 275 s on 16 vCPUs (AMD EPYC).", "r²SCAN single point in VASP, and its Bader charges in critic2, 2 runs (120 atoms): 169 to 356 s each on 16 vCPUs (AMD EPYC).", "r²SCAN single points without a core hole and with each, in VASP, from a semilocal warm-up, 3 runs (120 atoms): 376 to 673 s each on 16 vCPUs (AMD EPYC).", "HSE06 single point without a core hole, in VASP, from a semilocal warm-up, 2 runs (120 atoms): 693 to 799 s each on 16 vCPUs (AMD EPYC).", "HSE06 single point with a core hole, in VASP, from a semilocal warm-up, 4 runs (120 atoms): 894 to 1,626 s each on 16 vCPUs (AMD EPYC).", "PBEsol single points without a core hole and with each, in VASP, from a semilocal warm-up, 3 runs (120 atoms): 220 to 881 s each on 16 vCPUs (AMD EPYC).", "PBEsol single point without a core hole, in VASP, from a semilocal warm-up (120 atoms): 95 s on 16 vCPUs (Intel Xeon)."]}